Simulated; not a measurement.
{"material": "amorphous Al₀.₅Zr₀.₅O₁.₅N₀.₁₇ on 4H-SiC", "family": "amorphous insulators on GaN and silicon carbide", "design": {"channel": "4H-SiC", "host": "Zr", "guest": "Al", "share": 0.5, "nitrogen": 0.1}, "what": "band alignment of amorphous Al₀.₅Zr₀.₅O₁.₅N₀.₁₇ on 4H-SiC(0001)", "method": "The line-up is the mean of 10 stacks in r²SCAN, and the insulator's edges are the median of 6 vibrating cells in dielectric-dependent PBE0. All were quenched with the learned potential PET-MAD. The channel's edges are HSE06's, with spin–orbit coupling. The code is our DFT code, but for the channel's lattice and spin–orbit shift and the permittivity, which are VASP's. The interfaces are abrupt, with no interlayer. A stack has a gap if r²SCAN gives it over 0.3 eV at its one k-point. The others are averaged in, and the barriers are unsound if they are the majority. The optical permittivity is from r²SCAN in VASP.", "check_against_measurements": {"summary": "Barriers for holes were compared with 18 photoemission values from three groups, mostly of simple oxides on GaN. A change of insulator within one group's values was 0.63 eV off, against 1.03 eV for predicting no change, but among the metal oxides alone it was hardly better than predicting no change. Barriers for electrons failed the same check (1.6 eV off, no better than no change), and oxynitrides, the interface's own dipole and the other properties are unchecked.", "properties": {"barrier for holes": {"bar": "missed, with an error in a change of 0.63 eV, where 0.5 was allowed and predicting no change gives 1.03", "least_change_taken_as_resolved": "0.65 eV"}}, "failed": {"barrier for electrons": "an error in a change of 1.63 eV, against a bar of 0.50 and 1.60 for predicting no change"}}, "known_limit": "Against 12 measured cases on GaN and SiC, ten of this method's conduction edges were within about 0.8 eV, as often high as low. MgO's was about 3 eV too low, and that of an oxide of Al and Ti 1.5 eV too high. So a change in the barrier for electrons between insulators was no better than predicting none.", "caveats": ["By our own rule, a cell is partly crystallised if its cations' strongest Bragg peak is over half a perfect crystal's. Glassy ones have 0.15 to 0.4 of it, and some lie between.", "The hybrid's gaps of these glasses can miss those of real films by about 2 eV either way. Silica's is 9.9 eV against a measured 8.9 (Afanas'ev and Stesmans, 2000), and MgO's barriers on GaN are 2.3 eV for holes and 0.1 for electrons, against a measured 1.2 and 2.8 (Supardan and colleagues, 2019)."], "against_photoemission": "This very pair wasn't compared. In the check's Al₂O₃ on 4H-SiC, the insulator's conduction edge over the channel's valence edge is 0.82 eV below one group's measured value, and the barrier for holes is 0.71 eV above one group's measured value. In the check's Al₂Hf₂O₇ on 4H-SiC, the insulator's conduction edge over the channel's valence edge is 0.24 eV below one group's measured value, and the barrier for holes is 1.01 eV above one group's measured value. Nitrogen moves the valence edge, and this design may miss by another amount.", "percent_of_stacks_with_a_gap": 100.0, "channel_gap_ev": 3.137, "values": {"electron_barrier_ev": 0.408, "hole_barrier_ev": 1.819, "insulator_gap_ev": 5.364, "density_g_cm3": 4.317, "optical_permittivity": 3.955}, "standard_errors_of_sampling": {"electron_barrier_ev": 0.109, "hole_barrier_ev": 0.082, "insulator_gap_ev": 0.128, "density_g_cm3": 0.069, "optical_permittivity": 0.071}, "partly_crystallised_but_counted_with_the_rest": {"stacks": "0 of 10", "cells_of_the_glass": "0 of 6"}, "definitions": "The barrier for holes is the channel's valence edge less the insulator's, and that for electrons is the insulator's conduction edge less the channel's. By our own rule, the glass's valence edge passes over one filled level for every 20 anions, which in oxides usually puts it 0.2 to 0.7 eV under the highest, and with nitrogen can put it further. Its conduction edge passes over up to as many empty levels that are spread over fewer than ten atoms.", "run_times": ["r²SCAN and HSE06 on the channel's crystal in our DFT code (8 atoms): 8 s on 16 vCPUs (Intel Xeon).", "melt, quench and vibrations of the glass with PET-MAD, 6 runs (112 atoms): 887 to 1,583 s each on 4 vCPUs (AMD EPYC, Intel Xeon).", "r²SCAN relaxation of the glass in our DFT code, 6 runs (112 atoms): 114 to 957 s each on 16 vCPUs (AMD EPYC).", "levels of the glass in our DFT code, once with HSE06 and twice with dielectric-dependent PBE0, 6 runs (112 atoms): 192 to 459 s each on 16 vCPUs (AMD EPYC, Intel Xeon).", "melt and quench of the insulator on the channel with PET-MAD, 10 runs (286 atoms): 1,195 to 3,772 s each on 16 vCPUs (AMD EPYC).", "r²SCAN relaxation of the stack in our DFT code, 10 runs (382 atoms): 178 to 679 s each on 16 vCPUs (AMD EPYC, Intel Xeon)."]}